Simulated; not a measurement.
{"formula": "Zr4SiN2", "space_group": "Cmcm", "property": "phonon spectrum", "method": {"name": "harmonic phonons by finite displacements in r²SCAN", "program": "The DFT code for the forces and phonopy 4.13 for the interpolation, with our own scripts for the force constants and sums", "known_error": "In our tests on crystals that r²SCAN makes metals without moments, the entropy at 298 K was typically 2% from the measured one and at worst 13% too low (13 crystals), the highest optical frequency at Γ, without any longitudinal shift, typically 4% and at worst 14% (14), and the zone's boundary wasn't tested."}, "notes": ["The force constants are from frozen waves at 14 distinct wavevectors, on a superlattice that is at least 13 Å across.", "The electrons are smeared by 0.15 eV, which weakens any anomaly that comes from the Fermi surface.", "The sums over the modes are given whether or not the crystal survives to each temperature, and leave out anharmonicity, thermal expansion and the electrons' part.", "The k-points can move a metal's low modes far: in our tests a denser mesh raised one by half in one metal, and made a large imaginary one real in another.", "An instability that the Fermi surface causes between the calculated wavevectors could be missed, as could a weak one to a uniform strain.", "The Debye temperature is that of a Debye spectrum with the same mean frequency, and can lie far from the usual one, which rests on the sound waves.", "The dispersion's lines are in the reciprocal axes of the conventional cell, and run from Γ up to the wave that doubles the primitive cell. A point with * is interpolated, which is least sure for the lowest branches, and can make a real mode imaginary.", "Wavevectors q are in the reciprocal axes of the conventional cell. After ≡ comes the shortest equivalent one."], "values": {"has_imaginary_modes": false, "highest_frequency_cm-1": 534, "optical_frequencies_at_gamma_cm-1": [81, 108, 120, 120, 124, 142, 149, 153, 154, 181, 182, 183, 187, 190, 209, 211, 219, 226, 228, 245, 253, 286, 294, 342, 346, 366, 366, 425, 430, 431, 434, 435, 443, 445, 450, 476, 495, 506, 515], "frequencies_at_zone_boundary_cm-1": {"q = (0, 0, 1/2)": [47, 47, 63, 63, 94, 94, 134, 134, 148, 148, 149, 149, 168, 168, 184, 184, 209, 209, 223, 223, 223, 223, 248, 248, 291, 291, 343, 343, 366, 366, 428, 428, 430, 430, 444, 444, 445, 445, 479, 479, 513, 513], "q = (1, 0, 1/2) ≡ (0, 1, 1/2)": [73, 73, 121, 121, 126, 126, 135, 135, 136, 136, 159, 159, 170, 170, 182, 182, 194, 194, 199, 199, 210, 210, 250, 250, 288, 288, 349, 349, 368, 368, 425, 425, 441, 441, 445, 445, 446, 446, 464, 464, 505, 505], "q = (1, 0, 0) ≡ (0, 1, 0)": [93, 99, 100, 106, 120, 125, 127, 133, 148, 150, 152, 162, 165, 168, 173, 184, 186, 193, 197, 199, 221, 226, 233, 257, 287, 289, 347, 350, 368, 369, 425, 426, 438, 441, 444, 444, 448, 448, 463, 481, 484, 517], "q = (1/2, 1/2, 0)": [125, 133, 141, 143, 152, 159, 160, 165, 173, 177, 177, 179, 186, 193, 198, 199, 214, 217, 219, 225, 230, 243, 251, 252, 277, 284, 347, 349, 397, 401, 410, 411, 431, 434, 440, 441, 443, 448, 499, 508, 520, 534], "q = (1/2, 1/2, 1/2)": [130, 130, 139, 139, 156, 156, 162, 162, 176, 176, 181, 181, 188, 188, 204, 204, 209, 209, 220, 220, 242, 242, 248, 248, 279, 279, 348, 348, 400, 400, 411, 411, 433, 433, 440, 440, 446, 446, 496, 496, 533, 533]}, "dispersion_cm-1": {"(ζ, 0, 0)": {"ζ = 0": [0, 0, 0, 81, 108, 120, 120, 124, 142, 149, 153, 154, 181, 182, 183, 187, 190, 209, 211, 219, 226, 228, 245, 253, 286, 294, 342, 346, 366, 366, 425, 430, 431, 434, 435, 443, 445, 450, 476, 495, 506, 515], "ζ = 1/2": [130, 132, 136, 142, 152, 152, 154, 162, 170, 176, 184, 188, 189, 191, 196, 208, 208, 220, 222, 225, 234, 241, 241, 256, 273, 287, 347, 348, 399, 403, 407, 409, 433, 437, 442, 443, 445, 446, 500, 507, 521, 533], "ζ = 1": [93, 99, 100, 106, 120, 125, 127, 133, 148, 150, 152, 162, 165, 168, 173, 184, 186, 193, 197, 199, 221, 226, 233, 257, 287, 289, 347, 350, 368, 369, 425, 426, 438, 441, 444, 444, 448, 448, 463, 481, 484, 517]}, "(0, ζ, 0)": {"ζ = 0": [0, 0, 0, 81, 108, 120, 120, 124, 142, 149, 153, 154, 181, 182, 183, 187, 190, 209, 211, 219, 226, 228, 245, 253, 286, 294, 342, 346, 366, 366, 425, 430, 431, 434, 435, 443, 445, 450, 476, 495, 506, 515], "ζ = 1/2": [53, 69, 93, 97, 103, 123, 126, 130, 135, 149, 150, 160, 163, 176, 181, 188, 196, 204, 207, 215, 217, 231, 246, 248, 286, 292, 344, 348, 366, 367, 426, 427, 428, 433, 444, 445, 448, 450, 473, 489, 496, 516], "ζ = 1": [93, 99, 100, 106, 120, 125, 127, 133, 148, 150, 152, 162, 165, 168, 173, 184, 186, 193, 197, 199, 221, 226, 233, 257, 287, 289, 347, 350, 368, 369, 425, 426, 438, 441, 444, 444, 448, 448, 463, 481, 484, 517]}, "(0, 0, ζ)": {"ζ = 0": [0, 0, 0, 81, 108, 120, 120, 124, 142, 149, 153, 154, 181, 182, 183, 187, 190, 209, 211, 219, 226, 228, 245, 253, 286, 294, 342, 346, 366, 366, 425, 430, 431, 434, 435, 443, 445, 450, 476, 495, 506, 515], "ζ = 1/4*": [24, 32, 49, 71, 93, 117, 118, 141, 143, 149, 151, 155, 161, 178, 182, 187, 202, 211, 215, 220, 225, 227, 246, 251, 288, 293, 342, 345, 366, 366, 426, 430, 431, 431, 440, 443, 445, 448, 476, 488, 510, 515], "ζ = 1/2": [47, 47, 63, 63, 94, 94, 134, 134, 148, 148, 149, 149, 168, 168, 184, 184, 209, 209, 223, 223, 223, 223, 248, 248, 291, 291, 343, 343, 366, 366, 428, 428, 430, 430, 444, 444, 445, 445, 479, 479, 513, 513]}}, "density_of_states": {"bin_width_cm-1": 40, "percent_of_modes": [0, 1, 5, 16, 16, 13, 7, 3, 5, 4, 11, 9, 6, 2]}, "mean_frequency_cm-1": 279, "mean_frequency_by_element_cm-1": {"Zr": 187, "Si": 310, "N": 447}, "debye_temperature_of_the_mean_frequency_K": 535, "widest_gap_cm-1": 48, "branch_groups": [{"branches": 24, "range_cm-1": [0, 257], "kinetic_energy_percent": {"Zr": 93}}, {"branches": 2, "range_cm-1": [269, 294], "kinetic_energy_percent": {"Si": 71, "Zr": 28}}, {"branches": 2, "range_cm-1": [342, 354], "kinetic_energy_percent": {"Si": 78, "Zr": 20}}, {"branches": 10, "range_cm-1": [366, 455], "kinetic_energy_percent": {"N": 77, "Si": 18}}, {"branches": 4, "range_cm-1": [462, 534], "kinetic_energy_percent": {"N": 95}}], "zero_point_energy_meV_per_atom": 51.8, "vibrational_free_energy_meV_per_atom": {"50 K": 52, "100 K": 50, "200 K": 39, "298 K": 20, "600 K": -78, "1000 K": -267}, "vibrational_entropy_J_per_K_mol_atoms": {"50 K": 1.1, "100 K": 5.4, "200 K": 15.0, "298 K": 22.8, "600 K": 38.7, "1000 K": 51.1}, "isochoric_heat_capacity_J_per_K_mol_atoms": {"50 K": 3.1, "100 K": 9.8, "200 K": 17.8, "298 K": 21.1, "600 K": 23.9, "1000 K": 24.5}, "isochoric_specific_heat_at_298_K_J_per_g_K": 0.35, "mean_on_site_force_constant_N_per_m": {"Zr": 212, "Si": 171, "N": 168}, "rms_displacement_along_one_axis_at_298_K_Å": {"Zr": 0.06, "Si": 0.07, "N": 0.068}, "rms_displacement_along_one_axis_at_0_K_Å": {"Zr": 0.034, "Si": 0.047, "N": 0.054}, "rms_displacement_by_axis_at_298_K_Å": {"Zr": {"a": 0.059, "b": 0.06, "c": 0.061}, "Si": {"a": 0.061, "b": 0.071, "c": 0.077}, "N": {"a": 0.069, "b": 0.068, "c": 0.066}}}, "structure": {"cell": {"a": 3.429, "b": 10.951, "c": 11.455}, "sites": [["Zr", "4a", 0, 0, 0], ["Zr", "4c", 0, 0.425, 0.25], ["Zr", "8f", 0, 0.2677, 0.6082], ["Si", "4c", 0, 0.1073, 0.25], ["N", "8f", 0, 0.3659, 0.0623]], "relaxed_in": "r²SCAN", "starting_structure": "a calculated one from the Alexandria database"}, "ground_state": {"method": "r²SCAN", "program": "dft", "energy_above_hull_meV_per_atom": 67, "magnetic_order": "none"}, "notes_on_the_results": {"notes": ["The zone's boundary is listed only where a wave doubles the cell. The softest mode there has 88% of its kinetic energy on Zr, and moves the atoms mostly along b. Zr moves furthest."]}, "run_times": {"this_property": ["r²SCAN single point, 136 runs: from 39 s (14 atoms, 512 k-points) to 9.2 min (56 atoms, 128 k-points) on 16 vCPUs, summing to 7.8 h.", "phonopy, phonon spectrum and thermal properties from given force constants (14 atoms): 3 s on 4 vCPUs (Intel Xeon).", "phonopy, phonon density of states from given force constants (14 atoms): 2 s on 4 vCPUs (Intel Xeon).", "phonopy, phonon dispersion from given force constants (14 atoms): 1 s on 4 vCPUs (Intel Xeon).", "Together these used 125 vCPU-hours."]}}